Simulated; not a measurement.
{"formula": "Ca2Sn", "space_group": "Pnma", "property": "point defect", "of": {"defect": "Li on Ca's site", "site": ["Ca", "4c", 0.1574, 0.25, 0.5715]}, "method": {"name": "DD-RSH-CAM supercell at one k-point, with the atoms held where r²SCAN left them after a search in PBEsol, and corrected for its size", "program": "VASP 6.6.1, with our DFT code for the band gap and the permittivities, and pydefect 0.10.1 for the correction", "known_error": "Four deep acceptors' levels were 0.4 to 1.2 eV deeper than measured."}, "notes": ["Those differ slightly, which adds to the error of any difference between the runs, and can by itself fail a check.", "Only the nearest neighbours are listed, so longer bonds may be left out.", "A shallow level's depth isn't the hybrid's own, since the model takes its mass and permittivity from the study in r²SCAN."], "caution": "Some of these results are doubtful; see the notes after them.", "structure": {"cell": {"a": 7.926, "b": 5.067, "c": 9.532}, "sites": [["Ca", "4c", 0.0216, 0.25, 0.1839], ["Ca", "4c", 0.1574, 0.25, 0.5715], ["Sn", "4c", 0.2508, 0.25, 0.8921]], "relaxed_in": "r²SCAN", "starting_structure": "a calculated one from the Materials Project"}, "values": {"host_band_gap_eV": 0.33, "stable_charges": [0, -1], "transition_levels": [{"charges": "0/-1", "above_valence_band_eV": 0.0, "below_conduction_band_eV": 0.33, "kind": "shallow acceptor"}]}, "ground_state": {"method": "r²SCAN", "program": "our DFT code", "energy_above_hull_meV_per_atom": 0, "magnetic_order": "none"}, "notes_on_the_results": {"notes": ["Charges from +1 to −1 were calculated, in a supercell of 48 atoms whose images lie 12.4 Å apart. There, at one mean-value k-point, away from Γ, VASP relaxed nine defect structures with PBEsol, and then, with r²SCAN, the best at each charge that the defect held. A relaxation stops, often at its first step in the second functional, once it is predicted to gain under 4 meV more in the first or 8 meV in the second, and that gain is counted. One that runs out of steps may have up to 50 meV left. The size correction (after Kumagai and Oba) uses a static permittivity of 22 to 26 by axis, from our DFT code's perturbation theory with r²SCAN. That functional gives this crystal a direct gap of only 0.31 eV, so the permittivity is a rough one, from a coarse k-mesh that avoids the points of high symmetry. Of two sites it is on the one that is lowest at a charge of −1, by 0.31 eV in PBEsol. Its other charges were started only there, and on another site its levels may differ.", "VASP then ran DD-RSH-CAM on two of the defect's structures and on the perfect cell, with the atoms held. Those are the states that were stable in r²SCAN or might become so, and the hybrid hasn't tested any other charge. The valence-band top is the perfect cell's highest level, moved by r²SCAN's step from its k-point to the true top, and the gap of 0.3 eV is DD-RSH-CAM's by our DFT code. These values leave out spin–orbit coupling, which hardly changes the ground state's gap. DD-RSH-CAM's share of exact exchange falls from 100% at short range to 7% at long range, which is the inverse of the crystal's electronic permittivity, and is half way between at 0.4 Å.", "As the Fermi level rises through the gap, the defect's charge goes from 0 to −1. (0/−1) is shallow: no deeper state of its hole was found, and a hydrogen-like model with a calculated band mass of 0.36 free-electron masses binds it by under 0.01 eV. No positive state was found to be stable in the gap.", "Counting from the valence-band top, the study from r²SCAN's energies, in HSE06's gap of 0.4 eV, has (0/−1) shallow, under 0.01 eV from the valence-band top by a hydrogen-like model.", "At a charge of −1, it has 4 Sn at 3.08 to 3.14 Å and 8 Ca at 3.55 to 3.74 Å, where Ca had 4 Sn at 3.14 to 3.24 Å and 8 Ca at 3.72 to 3.85 Å.", "In DD-RSH-CAM some of the charge is in a band at a charge of 0, so that state is left out.", "These further numbers aren't settled. A state at a charge of 0 isn't counted, since some of the charge is in a band. If it is counted, then by DD-RSH-CAM's own states, at 0 and −1, (0/−1) lies 0.09 eV above the valence-band top. The energy of so spread a hole depends on the cell. At its one k-point, the perfect crystal's highest filled level lies 0.17 eV below the valence-band top, and the hole gains up to 0.12 eV by exchange with itself.", "The remaining notes are on the crystal's structure and ground state.", "In r²SCAN, a gap as narrow as this crystal's is often half the real one, or less."]}, "run_times": {"this_property": ["Our DFT code, r²SCAN DFPT permittivity and Born charges with their ground state (12 atoms, 108 k-points, further k-points of its own for the field's response): 75 s on 16 vCPUs (AMD EPYC).", "Our DFT code, RPA@r²SCAN dielectric matrix at one q-point with its ground state (12 atoms, 2 k-points, 1,597 empty bands, 150 eV screening cutoff): 59 s on 16 vCPUs (AMD EPYC).", "Our DFT code, DD-RSH-CAM single point (12 atoms, 54 k-points): 4.9 min on 16 vCPUs (AMD EPYC).", "Our DFT code, DD-RSH-CAM's screened stand-in single point with band energies (12 atoms, 54 k-points, bands at 3 k-points): 4.3 min on 16 vCPUs (AMD EPYC).", "Our DFT code, r²SCAN single point (12 atoms, 45 k-points): 11 s on 4 vCPUs (AMD EPYC).", "Our DFT code, HSE06 single point with band energies (12 atoms, 54 k-points, bands at 3 k-points): 4.5 min on 16 vCPUs (AMD EPYC).", "Our DFT code, r²SCAN single point with band energies (12 atoms, 54 k-points, bands at 4 k-points): 12 s on 4 vCPUs (AMD EPYC).", "Our DFT code, r²SCAN DFPT permittivity and Born charges with their ground state (12 atoms, 45 k-points): 3.5 min on 16 vCPUs (AMD EPYC).", "Our DFT code, r²SCAN DFPT Γ-point phonons with their ground state (12 atoms, 45 k-points): 17 min on 16 vCPUs (AMD EPYC).", "pydefect, finite-size charge corrections, 9 runs: 2 to 3 s each on 4 vCPUs (AMD EPYC), summing to 19 s.", "Its runs, timed or not, include those on the perfect crystal, and the semilocal search for the defect's structures."]}}